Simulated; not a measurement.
{"film": "amorphous In–Ga–Zn oxide (In:Ga:Zn = 4:2:3)", "defect": "one added H", "series": "Added H atoms in amorphous In–Ga–Zn oxide (In:Ga:Zn = 4:2:3), from site to site", "method": "Plane-wave PAW DFT in our DFT code, at the one k-point (¼, ¼, ¼) and at the film's own fixed lattice. r²SCAN found the structures, with the middle of a smooth cutoff at 330 eV in the searches and then at 540 eV. HSE06, DD-PBE0 and HISS are single points at those structures, at 510 eV. DD-PBE0 has 1/ε∞ = 0.267 of exact exchange, by the film's calculated ε∞, and HISS is a double range-separated hybrid. An even number of electrons was relaxed without spin, and then tested for a lower magnetic state in r²SCAN, but in the hybrids only at saddles with a narrow gap. \"HSE06, relaxed\" is no single point, but has each structure converged again in HSE06. At each charge DFT relaxed starting structures about the site, and for a full shell that stayed there a learned potential proposed more. The lowest form at the site was taken, which needn't be the lowest in the cell. Where hops were searched, it then settled, step by step, into any lower minimum that it reaches with its electrons kept, either over less than 0.2 eV or, if that minimum is no hop away, by a way no higher than its lowest hop. Values are for the settled form unless they say otherwise. H was searched throughout one sphere, of radius 3.5 Å about an O, so its forms lie at different places. At +1 it's a hydroxyl. At −1 it was searched as H⁻ on metal, and separately as a hydroxyl beside two electrons that metals trap within 4.2 Å of the H, and a level takes the lower of those in each method unless it says otherwise. That second search mostly began by drawing two metals together as the O between them made way. It had no learned potential, hops or settling, so how fast its form arises is unknown, and charge 0 wasn't started from it. A hop moves an O or H by over 1.5 Å to another site, or changes what an H is bonded to. It keeps any trapped electrons at every minimum and saddle on its way, and in r²SCAN has a barrier back of at least 0.15 eV. Its barrier is r²SCAN's highest saddle over the start, with no zero-point energy or correction for images. Where it has several, those within 0.1 eV of that one were tested too, and some lower ones, as where its prefactor is large. Its rate adds the waiting time over any of them that lengthens the wait by a quarter or more in some method. An untested one may still be the slowest. A rate is along that one way, and counts no time in any minimum but the start. A hop's end may fall further. A single hop may be undone, so these aren't the activation energies of diffusion. Climbing-image nudged elastic bands (NEBs) ran towards the likeliest neighbouring minima. A saddle was sought at each hump, and any that converged was relaxed down both sides, until saddles, or NEBs with no hump, joined the two ends, or a few rounds had run. The lowest hops found are given, with each sort of end in turn. Rates are from harmonic transition-state theory with quantum modes and no thermal expansion, times Skodje and Truhlar's tunnelling factor for a parabolic barrier. A prefactor is one saddle's rate divided by exp(−barrier/kT), so it includes the zero-point energy, which the barrier leaves out. Every method's rate has r²SCAN's prefactor, in which any other mode within 15 cm⁻¹ of zero counts as 15. The modes are the whole cell's, at the lower cutoff. Structures and charges are r²SCAN's. In, Ga and Zn count as bonded to O within 2.65, 2.35 and 2.5 Å, and to H within 2.45, 2.2 and 2.25. A bond to O is broken or made if it passes that by 0.15 Å on both sides. Coordinates are in Å from the O, the vacant site, the H or the middle of two H.", "film's_making": "The film is modelled by 6 cubic, periodic and stoichiometric cells of 168 atoms, with no surface and no hydrogen of their own. A learned potential cooled each from a melt, at 10 K/ps from 1,900 to 700 K, at no pressure. 2 more of this film's cells were dropped for beginning to crystallise. r²SCAN relaxed the cells to zero pressure, though a cube keeps a shear stress of about 1 GPa, and aged them: it put a vacancy (neutral, and +2) or a proton at each O, or a hydride beside each metal atom, relaxed, undid that and relaxed again, and kept any form that was over 0.04 eV lower with no O–O or metal–metal bond. A wider search can still find lower ones. A sputtered or ALD film isn't made so, and its structure may differ.", "known_errors": "At 34 sites r²SCAN's search was repeated with twice the effort and another seed. Of their 50 lowest barriers, 37 stayed within 0.05 eV. The rest moved by a median of 24%, and three several-fold, mostly as the defect began in another form. At the full cutoff and with opposite finite differences, 12 hops' r²SCAN prefactors moved by 0.08 of a decade (root mean square; 20%), but the harmonic approximation itself wasn't tested. Converged again in cells eight times as large, in r²SCAN at the lower cutoff, 61 barriers moved by 0.10 eV (root mean square; 12% of their mean), and most where the defect rearranges the film widely. Nine more had saddles whose filled level lay over r²SCAN's conduction edge or within 0.3 eV of it, and at least four of those ionised. Even with their electrons kept at the defect, the nine fell by 25% on average (17% in HSE06 at those structures), and two by over 75%. At the same structures, 31 r²SCAN barriers differed in VASP by 0.05 eV (root mean square; 6%). Against the RPA at the same structures, 36 barriers of defects with H were on average 12% lower in r²SCAN, and 7 to 8% in HSE06 and DD-PBE0, while HISS's scattered by 12%. For 24 of bare vacancies, the root mean square difference was 5% in HSE06 and DD-PBE0, 10% in r²SCAN and 14% in HISS. ", "lab_check": "We found no measurement of single hops in a film, or of H⁻'s, so only H⁺'s long-range diffusion was tested. For H⁺ in crystalline In₂O₃, HSE06's diffusivity at 450 °C was 6 times the measured one, within our bar of 30 times, but its activation energy was 44% (0.21 eV) too high, which misses our bar of 25%. In amorphous InGaZnO₄, HSE06's diffusivity (a geometric mean of eight cells) was off from four measured ones by a factor of 12 (from the logarithms' root mean square), within the bar of 30, being about 12 times too low at 100 °C and 19 times too high at 400. Its activation energy was 54% (0.44 eV) over the slope through those four, which misses the bar of 25%, and the other methods' were 46 to 68% over. The search was widened after the first comparison, in which HSE06 had a factor of 14 and 61%. The four are from one study, by way of a later paper's figure, of films rich in H whose ratio we took to be 1:1:1, and don't lie on one line: deuterium's slope up to 200 °C is 0.89 eV, and H's from 300 °C is 1.29. In crystalline ZnO, where we set no bar as measured slopes disagree, HSE06's diffusivity at 300 °C was about 85 times two measured ones, which traps may lower. Models of films' anneals and transistors' drift that were built on like calculations have missed their tests against measurements.", "cell": {"atoms": "In32 Ga16 Zn24 O96", "side_Å": 13.0, "film's_density_g/cm³": 6.04}, "site": "cell 3, site 123, an O that was chosen at random, apart from its cell's others, but its defect then led to a lower form of the cell, in which it needn't be a typical one", "charges": [{"charge": "+1", "start": {"hydrogen_is": "a hydroxyl", "hydrogen": [{"nearest_O_Å": 1.01, "next_O_Å": 1.5, "between_those_O_Å": 2.49, "nearest_O's_metals": "In at 2.08 Å (6 O), In at 2.18 Å (5 O), Zn at 2.27 Å (5 O)", "Bader_charge_e": 0.64}]}, "search": "15 relaxations at neighbouring places, 28 NEBs and 30 saddles", "hops": [{"hop": "the proton moves to another O", "saddles_on_the_way": 2, "H_moves_Å": [1.84], "film's_change": {"furthest_move": "Zn by 1.27 Å", "move_over_0.5_Å": "1 Zn", "bonds_broken": "2 Zn–O", "bonds_made": "1 Zn–O"}, "saddle": {"its_unstable_mode_moves_most": "H", "hydrogen": [{"nearest_O_Å": 0.98, "next_O_Å": 1.95, "between_those_O_Å": 2.63, "nearest_O's_metals": "Ga at 1.85 Å (4 O), Ga at 1.93 Å (5 O), Zn at 2.47 Å (5 O)", "Bader_charge_e": 0.63}], "atoms_within_3.5_Å_of_the_moving_H_xyz": "H 0.00 0.00 0.00; O -0.03 -0.34 0.92; O -1.26 1.28 -0.74; O 1.33 -0.04 -1.44; Ga 1.33 0.70 1.81; Ga -0.78 -2.03 0.90; Zn -2.11 -0.43 -1.46; In 0.43 2.29 -1.35; O 1.66 2.18 0.71; O 2.67 -0.54 1.08; O -2.18 -1.95 -0.27; Zn -1.89 0.50 2.32; Ga 2.94 -0.74 -0.73; Ga 0.65 -0.79 -2.95; O -0.30 1.48 2.81; O -1.18 -0.52 -3.10; O -1.89 -1.60 2.34", "imaginary_wavenumber_cm⁻¹": 516}, "end": {"hydrogen_is": "a hydroxyl", "hydrogen": [{"nearest_O_Å": 1.031, "next_O_Å": 1.52, "between_those_O_Å": 2.54, "nearest_O's_metals": "Ga at 1.87 Å (4 O), Ga at 1.96 Å (5 O), Zn at 2.23 Å (4 O)", "Bader_charge_e": 0.63}]}, "end_over_the_start_eV": {"r²SCAN": 0.16, "HSE06": 0.16, "DD-PBE0": 0.16, "HISS": 0.14, "HSE06, relaxed": 0.15}, "barrier's_range_across_methods": {"eV": 0.06, "percent_of_their_mean": 15}, "zero-point_change_eV": 0.02, "other_saddles_that_slow_it": [{"over_r²SCAN's_highest_eV": {"r²SCAN": -0.06, "HSE06": -0.03, "DD-PBE0": -0.02, "HISS": 0.05}, "imaginary_wavenumber_cm⁻¹": 73, "zero-point_change_eV": 0.0, "prefactor_THz": {"100 °C": 8.3, "250 °C": 8.4, "400 °C": 8.3}}], "rates": {"100 °C": {"prefactor_THz": 4.7, "log10_of_the_rate_per_second": {"r²SCAN": 6.8, "HSE06": 6.9, "DD-PBE0": 7.0, "HISS": 7.1, "HSE06, relaxed": 7.1}, "range_in_decades": 0.3, "H's_rate_over_D's": 1.2}, "250 °C": {"prefactor_THz": 5.7, "log10_of_the_rate_per_second": {"r²SCAN": 8.6, "HSE06": 8.6, "DD-PBE0": 8.7, "HISS": 8.7, "HSE06, relaxed": 8.7}, "range_in_decades": 0.2, "H's_rate_over_D's": 1.2}, "400 °C": {"prefactor_THz": 6.5, "log10_of_the_rate_per_second": {"r²SCAN": 9.5, "HSE06": 9.5, "DD-PBE0": 9.6, "HISS": 9.6, "HSE06, relaxed": 9.6}, "range_in_decades": 0.1, "H's_rate_over_D's": 1.2}}, "notes": ["Its rates, and H's over D's (in r²SCAN), count the other saddle given too, while the barrier and the prefactor beside them are those of r²SCAN's highest alone. A height over it is from single points at both saddles, as the search left them, with spin tested only at a narrow gap. Relaxed HSE06 takes HSE06's."]}, {"hop": "the proton moves to another O", "saddles_on_the_way": 2, "H_moves_Å": [4.01], "film's_change": {"furthest_move": "Zn by 1.36 Å", "move_over_0.5_Å": "1 Zn, 2 O and 1 In", "bonds_broken": "2 In–O and 3 Zn–O", "bonds_made": "1 In–O and 1 Zn–O"}, "saddle": {"its_unstable_mode_moves_most": "H", "hydrogen": [{"nearest_O_Å": 1.176, "next_O_Å": 1.26, "between_those_O_Å": 2.43, "nearest_O's_metals": "Ga at 1.90 Å (4 O), Zn at 2.04 Å (4 O), Zn at 2.09 Å (4 O)", "Bader_charge_e": 0.61}], "atoms_within_3.5_Å_of_the_moving_H_xyz": "H 0.00 0.00 0.00; O 0.68 0.96 0.02; O -0.63 -1.09 0.13; Zn -1.20 1.84 -0.25; Ga 1.57 0.37 1.59; In 0.90 -2.01 -0.90; O -0.86 -0.69 -2.44; O 2.16 -1.39 1.12; In -2.50 -1.02 -1.03; O -2.81 0.82 -0.19; O 0.34 0.98 2.79; Zn -0.99 -2.18 1.78; Zn 1.79 2.21 -1.14; O -0.73 2.16 -2.08; O 2.52 -0.89 -1.61; Ga -0.11 0.88 -3.31", "imaginary_wavenumber_cm⁻¹": 710}, "end": {"hydrogen_is": "a hydroxyl", "hydrogen": [{"nearest_O_Å": 1.025, "next_O_Å": 1.56, "between_those_O_Å": 2.58, "nearest_O's_metals": "Ga at 1.93 Å (4 O), Zn at 2.04 Å (4 O), Zn at 2.13 Å (4 O)", "Bader_charge_e": 0.61}]}, "end_over_the_start_eV": {"r²SCAN": 0.36, "HSE06": 0.41, "DD-PBE0": 0.42, "HISS": 0.48, "HSE06, relaxed": 0.39}, "barrier's_range_across_methods": {"eV": 0.12, "percent_of_their_mean": 15}, "zero-point_change_eV": -0.11, "rates": {"100 °C": {"prefactor_THz": 1300.0, "log10_of_the_rate_per_second": {"r²SCAN": 5.7, "HSE06": 4.8, "DD-PBE0": 4.6, "HISS": 4.1, "HSE06, relaxed": 5.0}, "range_in_decades": 1.6, "H's_rate_over_D's": 3.2}, "250 °C": {"prefactor_THz": 510.0, "log10_of_the_rate_per_second": {"r²SCAN": 8.0, "HSE06": 7.4, "DD-PBE0": 7.2, "HISS": 6.9, "HSE06, relaxed": 7.5}, "range_in_decades": 1.1, "H's_rate_over_D's": 2.3}, "400 °C": {"prefactor_THz": 320.0, "log10_of_the_rate_per_second": {"r²SCAN": 9.3, "HSE06": 8.8, "DD-PBE0": 8.7, "HISS": 8.4, "HSE06, relaxed": 8.9}, "range_in_decades": 0.9, "H's_rate_over_D's": 1.9}}}, {"hop": "the proton moves to another O", "saddles_on_the_way": 3, "at_the_highest": "H turns on its O", "H_moves_Å": [3.59], "film's_change": {"furthest_move": "Zn by 1.21 Å", "move_over_0.5_Å": "1 Zn and 1 In", "bonds_broken": "1 In–O and 3 Zn–O", "bonds_made": "1 In–O and 1 Zn–O"}, "saddle": {"its_unstable_mode_moves_most": "H", "hydrogen": [{"nearest_O_Å": 0.972, "next_O_Å": 1.93, "between_those_O_Å": 2.55, "nearest_O's_metals": "In at 2.11 Å (5 O), In at 2.21 Å (6 O), Zn at 2.31 Å (5 O)", "Bader_charge_e": 0.56}], "atoms_within_3.5_Å_of_the_moving_H_xyz": "H 0.00 0.00 0.00; O -0.02 0.02 0.97; O 0.74 1.48 -0.98; O 0.19 -1.75 -1.14; Zn -0.91 -2.02 0.37; In 1.98 0.89 0.62; In -1.94 0.89 1.09; In 0.33 0.18 -2.56; O -2.59 -1.06 0.71; O 2.76 -1.27 0.37; Ga 2.01 -2.10 -1.06; O 1.10 -1.53 2.92", "imaginary_wavenumber_cm⁻¹": 149}, "end": {"hydrogen_is": "a hydroxyl", "hydrogen": [{"nearest_O_Å": 0.968, "next_O_Å": 2.22, "between_those_O_Å": 2.65, "nearest_O's_metals": "Ga at 2.02 Å (5 O), In at 2.18 Å (6 O), In at 2.23 Å (6 O)", "Bader_charge_e": 0.57}]}, "end_over_the_start_eV": {"r²SCAN": 0.75, "HSE06": 0.71, "DD-PBE0": 0.69, "HISS": 0.53, "HSE06, relaxed": 0.7}, "barrier's_range_across_methods": {"eV": 0.14, "percent_of_their_mean": 16}, "zero-point_change_eV": 0.05, "rates": {"100 °C": {"prefactor_THz": 0.47, "log10_of_the_rate_per_second": {"r²SCAN": -0.9, "HSE06": -0.3, "DD-PBE0": -0.1, "HISS": 1.0, "HSE06, relaxed": -0.3}, "range_in_decades": 1.9, "H's_rate_over_D's": 0.8}, "250 °C": {"prefactor_THz": 0.72, "log10_of_the_rate_per_second": {"r²SCAN": 2.9, "HSE06": 3.3, "DD-PBE0": 3.5, "HISS": 4.2, "HSE06, relaxed": 3.3}, "range_in_decades": 1.3, "H's_rate_over_D's": 0.9}, "400 °C": {"prefactor_THz": 0.91, "log10_of_the_rate_per_second": {"r²SCAN": 5.0, "HSE06": 5.3, "DD-PBE0": 5.5, "HISS": 6.0, "HSE06, relaxed": 5.3}, "range_in_decades": 1.0, "H's_rate_over_D's": 0.9}}}]}, {"charge": "−1", "start": {"hydrogen_is": "H on metal", "hydrogen": [{"nearest_O_Å": 2.384, "its_metals": "In at 1.74 Å (4 O), In at 2.38 Å (6 O)", "Bader_charge_e": -0.39}]}, "search": "22 relaxations at neighbouring places, 12 NEBs and 19 saddles", "ionising": "It can give electrons to the conduction band, as it becomes a hydroxyl. In r²SCAN the lowest such way found has its top 0.76 eV over the start. That is only an upper bound, and has no rate, since the band lies well over its true edge at this k-point.", "hops": [{"hop": "H moves among the metals", "saddles_on_the_way": 1, "H_moves_Å": [2.38], "film's_change": {"furthest_move": "O by 0.36 Å"}, "saddle": {"its_unstable_mode_moves_most": "H", "hydrogen": [{"nearest_O_Å": 2.48, "its_metals": "In at 1.87 Å (5 O)", "Bader_charge_e": -0.45}], "atoms_within_3.5_Å_of_the_moving_H_xyz": "H 0.00 0.00 0.00; In 0.19 1.00 -1.57; O -0.78 0.30 2.33; In 1.42 -0.23 2.14; In -1.81 1.63 0.87; O -0.40 2.63 -0.25; O 2.12 0.13 -1.64; O -1.78 -2.46 0.75; O -0.10 -0.31 -3.19; O -3.21 0.07 0.74; O -2.15 1.10 -2.25; O 0.69 -2.21 2.41", "imaginary_wavenumber_cm⁻¹": 231}, "end": {"hydrogen_is": "H on metal", "hydrogen": [{"nearest_O_Å": 2.641, "its_metals": "In at 1.89 Å (5 O), In at 2.15 Å (5 O)", "Bader_charge_e": -0.48}]}, "end_over_the_start_eV": {"r²SCAN": 0.22, "HSE06": 0.28, "DD-PBE0": 0.29, "HISS": 0.39, "HSE06, relaxed": 0.26}, "barrier's_range_across_methods": {"eV": 0.18, "percent_of_their_mean": 39}, "zero-point_change_eV": -0.06, "rates": {"100 °C": {"prefactor_THz": 44.0, "log10_of_the_rate_per_second": {"r²SCAN": 8.4, "HSE06": 7.6, "DD-PBE0": 7.4, "HISS": 6.0, "HSE06, relaxed": 7.5}, "range_in_decades": 2.4, "H's_rate_over_D's": 1.6}, "250 °C": {"prefactor_THz": 31.0, "log10_of_the_rate_per_second": {"r²SCAN": 9.8, "HSE06": 9.2, "DD-PBE0": 9.0, "HISS": 8.1, "HSE06, relaxed": 9.1}, "range_in_decades": 1.7, "H's_rate_over_D's": 1.4}, "400 °C": {"prefactor_THz": 27.0, "log10_of_the_rate_per_second": {"r²SCAN": 10.5, "HSE06": 10.1, "DD-PBE0": 10.0, "HISS": 9.2, "HSE06, relaxed": 10.0}, "range_in_decades": 1.3, "H's_rate_over_D's": 1.3}}}, {"hop": "from H on metal to a hydroxyl", "saddles_on_the_way": 1, "H_moves_Å": [2.26], "film's_change": {"furthest_move": "In by 0.68 Å", "move_over_0.5_Å": "1 In", "bonds_broken": "1 In–O"}, "saddle": {"its_unstable_mode_moves_most": "H", "hydrogen": [{"nearest_O_Å": 1.489, "its_metals": "In at 1.79 Å (4 O)", "Bader_charge_e": 0.01}], "imaginary_wavenumber_cm⁻¹": 1217}, "end": {"hydrogen_is": "a hydroxyl", "hydrogen": [{"nearest_O_Å": 0.975, "next_O_Å": 2.03, "between_those_O_Å": 2.95, "nearest_O's_metals": "Zn at 1.96 Å (4 O), Zn at 2.03 Å (4 O), Zn at 2.06 Å (4 O)", "Bader_charge_e": 0.57}], "trapped_electrons": {"of_the_highest_filled_level": "In with 4 O has 21% (and gains 0.62 e)"}}, "end_over_the_start_eV": {"r²SCAN": 0.25, "HSE06": 0.37, "DD-PBE0": 0.47, "HISS": 0.77, "HSE06, relaxed": 0.28}, "barrier's_range_across_methods": {"eV": 0.33, "percent_of_their_mean": 23}, "zero-point_change_eV": -0.06, "rates": {"100 °C": {"prefactor_THz": 390.0, "log10_of_the_rate_per_second": {"HSE06": -4.5, "DD-PBE0": -5.0, "HISS": -7.7, "HSE06, relaxed": -4.4}, "range_in_decades": 3.3, "H's_rate_over_D's": 3.2}, "250 °C": {"prefactor_THz": 150.0, "log10_of_the_rate_per_second": {"HSE06": 0.6, "DD-PBE0": 0.2, "HISS": -1.7, "HSE06, relaxed": 0.7}, "range_in_decades": 2.4, "H's_rate_over_D's": 2.0}, "400 °C": {"prefactor_THz": 110.0, "log10_of_the_rate_per_second": {"HSE06": 3.5, "DD-PBE0": 3.2, "HISS": 1.7, "HSE06, relaxed": 3.5}, "range_in_decades": 1.8, "H's_rate_over_D's": 1.7}}, "notes": ["At the saddle, in r²SCAN, the highest filled level lies over the conduction edge or within 0.3 eV of it, so in a larger cell the band may take its electrons.", "At the end, in r²SCAN, HSE06, HISS and relaxed HSE06, the highest filled level lies over the conduction edge or within 0.3 eV of it, so in a larger cell the band may take its electrons."]}]}], "note_on_the_runs": "A run of rough relaxations has up to four, with the time of all and the steps of the longest.", "run_times": ["rough r²SCAN relaxations of a search, in our DFT code, 43 runs (169 atoms): 123 to 740 s each on 8 vCPUs (AMD EPYC).", "rough r²SCAN bands, with their saddles and descents, in our DFT code, 136 runs (169 atoms): 122 to 3,314 s each on 8 vCPUs (AMD EPYC, Intel Xeon).", "r²SCAN saddle search and single point, in our DFT code, 6 runs (169 atoms): 280 to 392 s each on 8 vCPUs (AMD EPYC).", "single points in HSE06, DD-PBE0, HISS, with the search for lower states, in our DFT code, 10 runs (169 atoms): 49 to 104 s each on one H200.", "HSE06 saddle search and single point, in our DFT code, 5 runs (169 atoms): 31 to 40 s each on one H200.", "r²SCAN relaxation and single point, in our DFT code, 5 runs (169 atoms): 284 to 521 s each on 8 vCPUs (AMD EPYC).", "HSE06 relaxation and single point, in our DFT code, 5 runs (169 atoms): 22 to 33 s each on one H200.", "the whole cell's rough r²SCAN force constants, by finite differences, in our DFT code, 7 runs (169 atoms): 179 to 231 s each on one H200.", "the whole cell's rough r²SCAN force constants, by finite differences, in our DFT code, 3 runs (169 atoms): 203 to 220 s each on one H100.", "single points in r²SCAN, HSE06, DD-PBE0, HISS, with the search for lower states, in our DFT code, 5 runs (169 atoms): 41 to 71 s each on one H100."]}